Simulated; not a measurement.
{"formula": "CaCo(CO3)2", "space_group": "R-3", "property": "band gap and magnetic moments under pressure", "method": {"name": "r²SCAN+U (U = 2.3 eV on Co), from cells of slightly less and more volume with the shape and atoms relaxed, at 0 K", "program": "dft", "known_error": "In our tests of r²SCAN on nine mostly stiff crystals without moments, the gap's dE/d ln V was on average 1.0 eV from the measured one and its dE/dP 7 meV per GPa, though a soft crystal's error per GPa can be many times that, and those tests say nothing of a magnet's slopes."}, "notes": ["The remaining notes are on the crystal's structure and ground state.", "In our tests on oxides, the gap in r²SCAN with a U missed measured ones by 0.5 eV on average, and was about as often too wide as too narrow.", "r²SCAN+U can choose the wrong magnetic order, or give one to a crystal that really has none."], "caution": "Some of these results are doubtful; see the notes after them.", "values": {"gap_slope_with_pressure_meV_per_GPa": -6.2, "gap_slope_with_log_volume_eV": 0.61, "least_direct_gap_slope_with_log_volume_eV": null, "log_moment_slope_with_log_volume": 0.02, "hydrostatic_bulk_modulus_GPa": 99.7}, "structure": {"cell": {"a": 4.83, "c": 15.932}, "sites": [["Ca", "3a", 0, 0, 0], ["Co", "3b", 0, 0, 0.5], ["C", "6c", 0, 0, 0.2423], ["O", "18f", 0.0244, 0.2775, 0.2434]], "relaxed_in": "r²SCAN+U (U = 2.3 eV on Co)", "starting_structure": "a calculated one from the Alexandria database"}, "ground_state": {"method": "r²SCAN+U", "program": "dft", "energy_above_hull_meV_per_atom": 3, "band_gap_eV": 3.49, "magnetic_order": "antiferromagnetic"}, "notes_on_the_results": {"notes": ["With 2% less and more volume (steps of 0.02 in ln V), and the shape and atoms relaxed, in the same magnetic order, the pressure changes by +2.09 and −1.90 GPa, which is a bulk modulus of 99.7 GPa. Each 1% of volume changes a by 0.19% and c by 0.62%.", "The r²SCAN+U gap changes by −16 meV when squeezed and by +9 meV when stretched, so dE/d ln V is 0.61 eV and dE/dP is −6.2 meV per GPa. The two sides differ, so that slope is rough.", "The least direct gap changes by −12 meV when squeezed and by +3 meV when stretched. Those make no single slope. The squeezed side alone gives a dE/d ln V of 0.60 eV and the stretched side 0.15, and neither counts as a result.", "The integral of the spin density's size, which is 0.30 μB per atom, changes by −0.04% when squeezed and by +0.04% when stretched, so d ln m/d ln V is 0.02.", "A slope of under 1 eV in the volume is within the method's error, so even its sign is unsure."]}, "run_times": {"this_property": ["r²SCAN+U relaxation in a fixed cell, 9 runs (20 atoms, 192 k-points, spin-polarised): from 36 s (2 steps) to 70 s (5 steps) on 16 vCPUs (AMD EPYC), summing to 7.8 min.", "r²SCAN+U single point with band energies, 3 runs (20 atoms, 192 k-points, bands at 95 k-points, spin-polarised): 31 to 32 s each on 16 vCPUs (AMD EPYC), summing to 95 s.", "Together these used 2.5 vCPU-hours."]}}